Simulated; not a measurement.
{"formula": "SrMgF4", "space_group": "I4_1/a", "property": "relaxed structure and formation energy", "method": {"name": "r²SCAN", "program": "dft", "known_error": "On oxides and halides in our tests, it missed measured formation enthalpies by 0.07 eV per atom and volumes by 1% on average. Its competing phases and elements may have used any of our builds. Put on one zero, their energies agreed within 0.13 meV per atom in nine of ten, but about one magnetic run in fifty ended in another state."}, "notes": ["A learned potential took the relaxation's first steps, and DFT finished it. No distortion of lower symmetry was looked for, except any that an order of spins or orbitals brings, so the crystal may be unstable against one.", "The hull is built from a list of measured and predicted phases of these elements, in the same method. Most of those were relaxed by a learned potential and then loosely by DFT, which in a few left the potential's cell as it was.", "The formation energy is relative to fcc Sr (ferromagnetic in r²SCAN, unlike the real metal; the moments lower that metal by about 8 meV per Sr atom), hcp Mg and F₂ molecules.", "The gap of a halide in r²SCAN is typically 25 to 35% too narrow, by our tests."], "structure": {"origin_choice": 2, "cell": {"a": 5.425, "c": 11.527}, "sites": [["Sr", "4a", 0, 0.25, 0.125], ["Mg", "4b", 0, 0.25, 0.625], ["F", "16f", 0.166, 0.0026, 0.7108]], "relaxed_in": "r²SCAN", "before_relaxation": {"source": "a calculated one from the Alexandria database", "space_group": "I4_1/a", "origin_choice": 2, "cell": {"a": 5.497, "c": 11.699}, "sites": [["Sr", "4a", 0, 0.25, 0.125], ["Mg", "4b", 0, 0.25, 0.625], ["F", "16f", 0.1648, 0.0008, 0.7098]]}}, "values": {"formation_energy_eV_per_atom": -3.973, "energy_above_hull_meV_per_atom": 65, "cohesive_energy_eV_per_atom": 5.14, "band_gap_eV": 7.67, "gap_is_direct": true, "least_direct_gap_eV": 7.67, "density_g_per_cm3": 3.68, "volume_Å3_per_atom": 14.14, "magnetic_order": "none", "dimensions_of_bonding": 3, "is_polar": false, "nearest_neighbours_Å": {"Mg–F": 1.9, "Sr–F": 2.48}, "neighbours": {"Sr": "8 F (4 at 2.48 and 4 at 2.50 Å) [SrF₈ triangular dodecahedron]", "Mg": "4 F at 1.90 Å [MgF₄ tetrahedron, angles 106 to 117°]", "F": "1 Mg at 1.90 Å and 2 Sr at 2.48 and 2.50 Å"}, "shortest_distances_of_other_pairs_Å": {"Sr–Mg": 3.84, "Sr–Sr": 3.96, "Mg–Mg": 3.96}, "lowest_mixture_of_other_formulas": [{"formula": "MgF2", "space_group": "P4_2/mnm", "share_of_atoms": 0.5, "formation_energy_eV_per_atom": -3.835, "structure_is_from": "the Materials Project"}, {"formula": "SrF2", "space_group": "Fm-3m", "share_of_atoms": 0.5, "formation_energy_eV_per_atom": -4.24, "structure_is_from": "the Materials Project"}], "energy_above_that_mixture_meV_per_atom": 65}, "measured": ["Measured on SrMgF4 (Cmcm): density 3.9 g/cm³ (X-ray density, X-ray powder diffraction).", "Measured on SrMgF4 (P21): volume 13.20 Å³/atom (150 K, diffraction).", "Measured on SrMgF4 (P21): volume 13.31 Å³/atom (298 K, diffraction)."], "notes_on_the_results": {"notes": ["Through its 8 F, Sr shares edges with 4 Sr, and corners with 8 Mg. Through its 4 F, Mg shares corners with 8 Sr.", "Another structure of this formula, a measured one (COD 2012071) in space group P2_1, lies 49 meV per atom below the crystal. That structure has a formation energy of −4.022 eV per atom and 13.2 Å³ per atom, and is listed with 72 atoms in its primitive cell. On its own mesh of k-points, that structure's gap is 7.7 eV in r²SCAN.", "No moments survive from a start with parallel spins.", "The band gap is direct, at Γ. The valence bands are as high at the zone-boundary point k = (0, 0, 1), to within 0.01 eV. Here k is in the reciprocal axes of the conventional cell."]}, "run_times": {"relaxation_and_ground_state": ["The learned potential PET-MAD, first guess at the structure, which DFT may not use (12 atoms): 12 s on 4 vCPUs (AMD EPYC).", "r²SCAN single point, 2 runs (12 atoms): 9 s (75 k-points, spin-polarised) and 10 s (245 k-points) on 4 vCPUs (AMD EPYC).", "r²SCAN relaxation (12 atoms, 75 k-points, 4 steps): 10 s on 4 vCPUs (AMD EPYC).", "r²SCAN single point with band energies, 2 runs (12 atoms, 75 k-points): 7 s (bands at 16 k-points) and 15 s (bands at 81 k-points) on 4 vCPUs (AMD EPYC).", "Together these used 4.2 vCPU-minutes."]}}